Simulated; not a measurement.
{"formula": "Na2PbI4", "space_group": "Cmmm", "property": "point defect", "of": {"defect": "Te on I's site", "site": ["I", "4g", 0.2434, 0, 0]}, "method": {"name": "HSE06 supercell at one k-point, with the atoms held where r²SCAN+rVV10 left them after a search in PBEsol, and corrected for its size", "program": "VASP 6.6.1, with our DFT code for the band gap and the permittivities, and pydefect 0.10.1 for the correction"}, "notes": ["Charges from +3 to −1 were calculated, in a supercell of 56 atoms whose images lie 12.8 Å apart. There, at one mean-value k-point, away from Γ, VASP relaxed 19 defect structures with PBEsol, and then, with r²SCAN+rVV10, the best at each charge that the defect held. A relaxation stops, often at its first step in the second functional, once it is predicted to gain under 4 meV more in the first or 8 meV in the second, and that gain is counted. One that runs out of steps may have up to 50 meV left. The size correction (after Kumagai and Oba) uses a static permittivity of 6.7 to 13.7 by axis. Of two sites it is on the one that is lowest at a charge of −1, by 0.24 eV in PBEsol. Its other charges were started only there, and on another site its levels may differ.", "Only the nearest neighbours are listed, so longer bonds may be left out.", "In such a compound of Pb, HSE06's gap may be too wide as well as too narrow, and the levels' depths err with it.", "The remaining notes are on the crystal's structure and ground state.", "Without spin–orbit coupling, the gap in r²SCAN+rVV10 of a halide of Tl or Pb is typically about 10% too narrow.", "With spin–orbit coupling a gap in r²SCAN+rVV10 is usually too narrow, so it needn't be nearer the real one than the gap without."], "caution": "Some of these results are doubtful; see the notes after them.", "structure": {"cell": {"a": 8.981, "b": 12.824, "c": 4.543}, "sites": [["Na", "4e", 0.25, 0.25, 0], ["Pb", "2c", 0.5, 0, 0.5], ["I", "4g", 0.2434, 0, 0], ["I", "4j", 0, 0.2481, 0.5]], "relaxed_in": "r²SCAN+rVV10", "starting_structure": "a calculated one from the Alexandria database"}, "values": {"host_band_gap_eV": 3.57, "stable_charges": [1, 0, -1], "transition_levels": [{"charges": "+1/0", "above_valence_band_eV": 0.56, "below_conduction_band_eV": 3.01}, {"charges": "0/-1", "above_valence_band_eV": 0.91, "below_conduction_band_eV": 2.66}]}, "ground_state": {"method": "r²SCAN+rVV10", "program": "our DFT code", "energy_above_hull_meV_per_atom": 2, "magnetic_order": "none"}, "notes_on_the_results": {"notes": ["VASP then ran HSE06 on four of the defect's structures and on the perfect cell, with the atoms held. Those are the states that were stable in r²SCAN or might become so, and the hybrid hasn't tested any other charge. The valence-band top is the perfect cell's highest level, moved by r²SCAN's step from its k-point to the true top, and the gap of 3.6 eV is HSE06's by our DFT code. These values leave out spin–orbit coupling, which narrows the ground state's gap by 0.64 eV.", "As the Fermi level rises through the gap, the defect's charge goes from +1 to 0, then −1. (+1/0) lies 0.56 eV above the valence-band top and 3.01 eV below the conduction-band bottom. (0/−1) lies 0.91 eV above the valence-band top and 2.66 eV below the conduction-band bottom.", "Counting from the valence-band top, the study from r²SCAN+rVV10's energies, in the same gap, has (+1/0) at 0.42 eV; (0/−1) at 0.95 eV.", "At a charge of −1, it has 2 Pb at 2.94 Å and 2 Na at 3.11 Å, where I had 2 Na at 3.21 Å and 2 Pb at 3.24 Å. At a charge of 0, with one unpaired electron and 53% of the atoms' spin on one Te, it has 2 Pb at 3.08 Å and 2 Na at 3.20 Å, where I had 2 Na at 3.21 Å and 2 Pb at 3.24 Å. At a charge of +1, it has 1 I at 2.84 Å, 2 Na at 3.29 Å and 2 Pb at 3.36 Å, where I had 2 Na at 3.21 Å and 2 Pb at 3.24 Å, and lies 0.5 Å off the site, and one I atom has moved 1.1 Å towards the defect's site.", "In r²SCAN another spin lay about as low at a charge of +1. The hybrid wasn't run with that spin, so such a charge may be more stable than it seems here."], "on_the_method": {"known_error": "Only two deep acceptors' levels were checked, which were 0.06 and 0.13 eV deeper than measured."}}, "run_times": {"this_property": ["Our DFT code, r²SCAN single point, 2 runs (7 atoms): 7 s (32 k-points) and 9 s (144 k-points) on 4 vCPUs (Intel Xeon).", "Our DFT code, r²SCAN single point with band energies, 3 runs (7 atoms): from 6 s (105 k-points, bands at 4 k-points) to 9 s (32 k-points, bands at 64 k-points) on 4 vCPUs, summing to 22 s.", "Our DFT code, HSE06 single point with band energies (7 atoms, 36 k-points, bands at 5 k-points): 66 s on 16 vCPUs (Intel Xeon).", "Our DFT code, r²SCAN DFPT Γ-point phonons, permittivity and Born charges with their ground state (7 atoms, 32 k-points, 150-point k-mesh for the density and further k-points of its own for the field's response): 26 s on 16 vCPUs (Intel Xeon).", "pydefect, finite-size charge corrections, 24 runs: 2 to 3 s each on 4 vCPUs, summing to 56 s.", "Its runs, timed or not, include those on the perfect crystal, and the semilocal search for the defect's structures."]}}